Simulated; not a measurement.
{"formula": "Pd7BiP2", "space_group": "I4/mmm", "property": "optical response and colour of a metal", "method": {"name": "r²SCAN", "program": "dft", "known_error": "In our tests on 21 metals, its reflectance near 633 nm missed the measured one by 4 percentage points in the median, but by 19 to 28 in copper, TiN and AuAl₂, and in an earlier test by 38 in VN."}, "notes": ["The spectrum is that of independent particles, without local fields or spin–orbit coupling. The free electrons' damping isn't calculated, but taken as 0.1 eV. The transitions between bands are smeared by 0.1 eV, and their lifetimes, which would smooth peaks and dips, are left out.", "A reflectance is a flat surface's at normal incidence, and the colour is that of its mirror reflection in daylight. They and ε are means over polarisations. The film is free-standing and has that mean ε, and the sunlight is AM1.5G. The sphere is far smaller than the wavelength, and a value for a range is a mean over photon energy.", "The lowest plasmon is taken as the first energy at which ε₁ rises through zero with an ε₂ under 2, or under 5 if that zero is sharp. The strongest peak of energy loss can lie far higher. Over 8 eV ε₁ often grazes zero, so the plasmon can be many eV wide, and another zero could have counted. Its energy hasn't been tested against measurement."], "values": {"unscreened_plasma_energy_of_free_electrons_eV": 4.26, "least_unscreened_plasma_energy_over_polarisations_eV": 1.63, "polarisation_of_plasmon_and_onset": "across c", "lowest_plasmon_eV": 16.83, "interband_onset_eV": null, "reflectance_percent": {"450 nm": 47, "550 nm": 51, "633 nm": 55, "650 nm": 56}, "permittivity_at_633_nm": {"ε1": -3.6, "ε2": 16}, "interband_ε2": {"0.5 eV": 45, "0.75 eV": 50, "1 eV": 52, "1.25 eV": 29, "1.5 eV": 21, "2 eV": 15, "3 eV": 13, "5 eV": 7.1}, "plasmonic_quality_−ε1/ε2_at_633_nm": 0.23, "colour_CIELAB": {"L*": 77, "a*": 2, "b*": 4, "C*": 5}, "sunlight_absorbed_by_an_opaque_piece_percent": 40, "daylight_through_a_10_nm_film_percent": 30, "width_of_hyperbolic_range_eV": 0.07, "absorption_of_a_small_sphere_in_water_um2_per_um3": {"400 to 700 nm": 18, "700 to 1350 nm": 5.4}, "mean_interband_ε2_from_800_to_2500_nm": 40}, "structure": {"cell": {"a": 4.022, "c": 19.907}, "sites": [["Pd", "2a", 0, 0, 0], ["Pd", "4d", 0, 0.5, 0.25], ["Pd", "8g", 0, 0.5, 0.1106], ["Bi", "2b", 0, 0, 0.5], ["P", "4e", 0, 0, 0.175]], "relaxed_in": "r²SCAN", "starting_structure": "a calculated one from the Alexandria database"}, "ground_state": {"method": "r²SCAN", "program": "dft", "energy_above_hull_meV_per_atom": 46, "magnetic_order": "none"}, "notes_on_the_results": {"notes": ["The free electrons' plasma energy is 4.26 eV (5.1 across c and 1.6 along c). The plasmon is given for light polarised across c, where the crystal conducts best. That polarisation's ε₁ first rises through zero at 2.51 eV, but with an ε₂ of 12 that is too damped to count as a plasmon. The lowest zero that is sharp, or has little loss, is the plasmon at 16.83 eV.", "Up to 8 eV, the mean ε₂ of the transitions between bands has a local peak of 66 at 0.9 eV. For light polarised across c, the ε₂ of the transitions between bands is already over 1 at 0.3 eV, the lowest energy that is looked at, so no onset is given. A clear window, in which it stays under 1 just above the plasmon, is looked for only where the plasmon lies under 5 eV.", "At 633 nm, depending on the polarisation, it reflects 54% across c and 58% along c, a contrast of 5 points by the unrounded values.", "The absorption of a small sphere of it in water has no strong, clear peak between 0.5 and 5 eV, but rises to 67 μm² per μm³ by 5 eV. The sphere's plasmon needs ε₁ near −3.5 and a small ε₂.", "From 0.57 eV to 0.64 eV the crystal is hyperbolic: ε₁ is negative for one polarisation and positive for another, and in both larger in size than ε₂. The loss matters least at 0.61 eV, where ε is −51 + 45i across c and 52 + 48i along c. Its lower end is set by the positive ε₁, and just beyond it ε is 47 + 47i along c. Its upper end is set by the negative ε₁, and just beyond it ε is −40 + 41i across c."]}, "run_times": {"this_property": ["r²SCAN single point with independent-particle optics (10 atoms, 512 k-points, 164 bands, k·p interpolation between the k-points): 2.9 min on 4 vCPUs (AMD EPYC)."]}}